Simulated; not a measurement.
{"formula": "AlVO3", "space_group": "P1", "property": "Bader charges", "method": {"name": "r²SCAN+U (U = 1 eV on V), with Bader's analysis of the density", "program": "our DFT code", "known_error": "In our tests on over 100 crystals, our DFT code's and VASP's mean charges of an element differed by 0.01 e in the median, and by about 0.3 e at most, in perchlorates, where our DFT code's match a calculation with all the electrons."}, "notes": ["Sites are numbered by element in the order of the structure's list, and are given only where an element's atoms differ by 0.05 e or more.", "A Bader charge is not an oxidation state: in a salt it's usually smaller, and in an alloy it also counts how the atoms share the space.", "Our own script averages the atoms' charges, and gives any maximum of the density on a bond between two like atoms of a non-metal or metalloid to those atoms.", "The remaining notes are on the crystal's structure and ground state.", "In our tests on oxides, the gap in r²SCAN with a U missed measured ones by 0.5 eV on average, and was about as often too wide as too narrow.", "r²SCAN+U can choose the wrong magnetic order, or give one to a crystal that really has none.", "With a U, an order of the d orbitals can distort a crystal far more than it really does."], "caution": "The crystal's structure or ground state is in some doubt; see the notes after the results.", "structure": {"cell": {"a": 5.764, "b": 5.775, "c": 12.982, "alpha": 77.66, "beta": 77.26, "gamma": 89.91}, "sites": [["Al", "1a", 0, 0, 0], ["Al", "1a", 0.0004, 0.4834, 0.0004], ["Al", "1a", 0.125, 0.8555, 0.7513], ["Al", "1a", 0.3285, 0.3252, 0.3381], ["Al", "1a", 0.5353, 0.7752, 0.9295], ["Al", "1a", 0.6593, 0.651, 0.6769], ["Al", "1a", 0.7822, 0.5263, 0.4304], ["Al", "1a", 0.8762, 0.1272, 0.2436], ["V", "1a", 0.0029, 0.9886, 0.5037], ["V", "1a", 0.169, 0.6583, 0.1738], ["V", "1a", 0.3291, 0.8266, 0.3367], ["V", "1a", 0.3325, 0.3213, 0.8386], ["V", "1a", 0.4898, 0.9908, 0.5019], ["V", "1a", 0.6558, 0.6595, 0.1731], ["V", "1a", 0.6642, 0.1604, 0.6776], ["V", "1a", 0.8296, 0.3193, 0.8386], ["O", "1a", 0.0761, 0.0609, 0.8403], ["O", "1a", 0.0771, 0.5603, 0.3435], ["O", "1a", 0.0795, 0.5735, 0.844], ["O", "1a", 0.0884, 0.0852, 0.3306], ["O", "1a", 0.2118, 0.2443, 0.9925], ["O", "1a", 0.226, 0.739, 0.0054], ["O", "1a", 0.2496, 0.7727, 0.4927], ["O", "1a", 0.2551, 0.2198, 0.4839], ["O", "1a", 0.4032, 0.4299, 0.1921], ["O", "1a", 0.4112, 0.8781, 0.1801], ["O", "1a", 0.4274, 0.8948, 0.6714], ["O", "1a", 0.4387, 0.4174, 0.686], ["O", "1a", 0.5694, 0.5671, 0.3439], ["O", "1a", 0.5756, 0.0649, 0.8419], ["O", "1a", 0.5817, 0.0918, 0.3311], ["O", "1a", 0.5849, 0.5809, 0.8376], ["O", "1a", 0.7394, 0.7394, 0.5154], ["O", "1a", 0.741, 0.2305, 0.511], ["O", "1a", 0.7685, 0.7398, 0.0057], ["O", "1a", 0.793, 0.2477, 0.9907], ["O", "1a", 0.8714, 0.4094, 0.6844], ["O", "1a", 0.9045, 0.8871, 0.671], ["O", "1a", 0.92, 0.4219, 0.1586], ["O", "1a", 0.9197, 0.9107, 0.1596]], "relaxed_in": "r²SCAN+U (U = 1 eV on V)", "starting_structure": "a calculated one from the Materials Project"}, "values": {"mean_charges_e": {"Al": 2.58, "V": 1.9, "O": -1.49}, "charges_of_unlike_sites_e": {"O1": -1.57, "O2": -1.57, "O3": -1.57, "O4": -1.56, "O5": -1.52, "O6": -1.65, "O7": -1.18, "O8": -1.35, "O9": -1.34, "O10": -1.19, "O11": -1.58, "O12": -1.37, "O13": -1.56, "O14": -1.47, "O15": -1.57, "O16": -1.57, "O17": -1.56, "O18": -1.48, "O19": -1.64, "O20": -1.5, "O21": -1.34, "O22": -1.58, "O23": -1.56, "O24": -1.57}, "mean_basin_volumes_Å3": {"Al": 3.5, "V": 7.7, "O": 13.4}}, "ground_state": {"method": "r²SCAN+U", "program": "our DFT code", "energy_above_hull_meV_per_atom": 92, "magnetic_order": "ferrimagnetic", "kind_of_order_is_decided_in_this_method": false}, "notes_on_the_results": {"notes": ["The remaining notes are on the crystal's structure and ground state.", "The crystal's structure is within 0.1 Å of space group Cm.", "The crystal's relaxation began in space group Cm with 40 atoms in the primitive cell, and didn't keep that symmetry.", "Another structure of this formula, one from the Materials Project in space group R-3, lies 68 meV per atom below the crystal.", "The magnetic order is undecided, since the lowest states are too close to rank with confidence. Its opposed V moments are equal, as in an antiferromagnet, and it counts as ferrimagnetic only because no symmetry relates their sites.", "The gap depends on the order: in r²SCAN+U and on the same k-points, another state, with a net moment of 0.5 μB per formula unit, has a gap that is 0.06 eV wider."]}, "run_times": {"this_property": ["Our DFT code, r²SCAN+U single point with Bader charges (40 atoms, 144 k-points, spin-polarised): 5.8 min on 16 vCPUs (AMD EPYC)."]}}